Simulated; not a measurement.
{"formula": "V2CrRu3", "space_group": "Cmmm", "property": "optical response and colour of a metal", "method": {"name": "r²SCAN", "program": "dft", "known_error": "In our tests on 21 metals, its reflectance near 633 nm missed the measured one by 4 percentage points in the median, but by 19 to 28 in copper, TiN and AuAl₂, and in an earlier test by 38 in VN."}, "notes": ["The spectrum is that of independent particles, without local fields or spin–orbit coupling. The free electrons' damping isn't calculated, but taken as 0.1 eV. The transitions between bands are smeared by 0.1 eV, and their lifetimes, which would smooth peaks and dips, are left out.", "A reflectance is a flat surface's at normal incidence, and the colour is that of its mirror reflection in daylight. They and ε are means over polarisations. The film is free-standing and has that mean ε, and the sunlight is AM1.5G. The sphere is far smaller than the wavelength, and a value for a range is a mean over photon energy. The dip is the lowest clear local minimum from 390 to 750 nm, and its place is only rough.", "These are the figures of the magnetic order that is given, and can change much with that order. The plasma energy and colour can be far off if the moments are false.", "The lowest plasmon is taken as the first energy at which ε₁ rises through zero with an ε₂ under 2, or under 5 if that zero is sharp. The strongest peak of energy loss can lie far higher. Over 8 eV ε₁ often grazes zero, so the plasmon can be many eV wide, and another zero could have counted. Its energy hasn't been tested against measurement.", "The remaining notes are on the crystal's structure and ground state.", "r²SCAN puts the magnetic metals Cr, Fe and Co too low in energy beside many of their compounds, so one that has been made can seem unstable, most of all where that element is among its competing phases.", "r²SCAN can give a metal moments that are too large, or that the real one lacks, and can choose the wrong order."], "values": {"unscreened_plasma_energy_of_free_electrons_eV": 4.56, "least_unscreened_plasma_energy_over_polarisations_eV": 4.04, "polarisation_of_plasmon_and_onset": "along c", "lowest_plasmon_eV": 10.7, "interband_onset_eV": null, "reflectance_percent": {"450 nm": 62, "550 nm": 62, "633 nm": 61, "650 nm": 60}, "permittivity_at_633_nm": {"ε1": 7.4, "ε2": 37}, "dip_in_reflectance": {"wavelength_nm": 660, "reflectance_percent": 60}, "interband_ε2": {"0.5 eV": 90, "0.75 eV": 62, "1 eV": 43, "1.25 eV": 42, "1.5 eV": 40, "2 eV": 37, "3 eV": 33, "5 eV": 12}, "colour_CIELAB": {"L*": 83, "a*": -1, "b*": -1, "C*": 1}, "sunlight_absorbed_by_an_opaque_piece_percent": 36, "daylight_through_a_10_nm_film_percent": 10, "width_of_hyperbolic_range_eV": 0.0, "absorption_of_a_small_sphere_in_water_um2_per_um3": {"400 to 700 nm": 7.3, "700 to 1350 nm": 3.4}, "mean_interband_ε2_from_800_to_2500_nm": 52}, "structure": {"cell": {"a": 4.249, "b": 12.624, "c": 3.003}, "sites": [["V", "4i", 0, 0.3379, 0], ["Cr", "2a", 0, 0, 0], ["Ru", "2c", 0.5, 0, 0.5], ["Ru", "4j", 0, 0.1721, 0.5]], "relaxed_in": "r²SCAN", "starting_structure": "a calculated one from the Alexandria database"}, "ground_state": {"method": "r²SCAN", "program": "dft", "energy_above_hull_meV_per_atom": 48, "magnetic_order": "ferromagnetic"}, "notes_on_the_results": {"notes": ["The free electrons' plasma energy is 4.56 eV (4.6 along a, 4.0 along b and 5.0 along c). The plasmon is given for light polarised along c, where the crystal conducts best. That polarisation's ε₁ first rises through zero at 1.08 eV, but with an ε₂ of 40 that is too damped to count as a plasmon. The lowest zero that is sharp, or has little loss, is the plasmon at 10.70 eV.", "For light polarised along c, the ε₂ of the transitions between bands is already over 1 at 0.3 eV, the lowest energy that is looked at, so no onset is given. A clear window, in which it stays under 1 just above the plasmon, is looked for only where the plasmon lies under 5 eV.", "The absorption of a small sphere of it in water has no strong, clear peak between 0.5 and 5 eV, but rises to 37 μm² per μm³ by 5 eV. The sphere's plasmon needs ε₁ near −3.5 and a small ε₂.", "From 2.41 eV to 2.80 eV, ε₁ is negative for one polarisation and positive for another, and that is the widest of several such stretches. But to count as hyperbolic it has to be larger in size than ε₂ in both, and no such range is 0.05 eV wide. Within that stretch it comes nearest at 2.64 eV, where ε is −2.0 + 35i along a, 0.47 + 33i along b and 1.2 + 32i along c."]}, "run_times": {"this_property": ["r²SCAN single point with independent-particle optics (6 atoms, 1,080 k-points, 540-point k-mesh for the optics, 105 bands, k·p interpolation between the k-points, spin-polarised): 2.0 min on 4 vCPUs (AMD EPYC)."]}}